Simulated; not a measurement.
{"film": "amorphous In–Ga–Zn oxide (In:Ga:Zn = 1:1:4)", "defect": "one added H", "series": "Added H atoms in amorphous In–Ga–Zn oxide (In:Ga:Zn = 1:1:4), from site to site", "method": "Plane-wave PAW DFT in our DFT code, at the one k-point (¼, ¼, ¼) and at the film's own fixed lattice. r²SCAN found the structures, with the middle of a smooth cutoff at 330 eV in the searches and then at 540 eV. HSE06, DD-PBE0 and HISS are single points at those structures, at 510 eV. DD-PBE0 has 1/ε∞ = 0.272 of exact exchange, by the film's calculated ε∞, and HISS is a double range-separated hybrid. An even number of electrons was relaxed without spin, and then tested for a lower magnetic state in r²SCAN, but in the hybrids only at saddles with a narrow gap. \"HSE06, relaxed\" is no single point, but has each structure converged again in HSE06. At each charge DFT relaxed starting structures about the site, and for a full shell that stayed there a learned potential proposed more. The lowest form at the site was taken, which needn't be the lowest in the cell. Where hops were searched, it then settled, step by step, into any lower minimum that it reaches with its electrons kept, either over less than 0.2 eV or, if that minimum is no hop away, by a way no higher than its lowest hop. Values are for the settled form unless they say otherwise. H was searched throughout one sphere, of radius 3.5 Å about an O, so its forms lie at different places. At +1 it's a hydroxyl. At −1 it was searched as H⁻ on metal, and separately as a hydroxyl beside two electrons that metals trap within 4.2 Å of the H, and a level takes the lower of those in each method unless it says otherwise. That second search mostly began by drawing two metals together as the O between them made way. It had no learned potential, hops or settling, so how fast its form arises is unknown, and charge 0 wasn't started from it. A hop moves an O or H by over 1.5 Å to another site, or changes what an H is bonded to. It keeps any trapped electrons at every minimum and saddle on its way, and in r²SCAN has a barrier back of at least 0.15 eV. Its barrier is r²SCAN's highest saddle over the start, with no zero-point energy or correction for images. Where it has several, those within 0.1 eV of that one were tested too, and some lower ones, as where its prefactor is large. Its rate adds the waiting time over any of them that lengthens the wait by a quarter or more in some method. An untested one may still be the slowest. A rate is along that one way, and counts no time in any minimum but the start. A hop's end may fall further. A single hop may be undone, so these aren't the activation energies of diffusion. Climbing-image nudged elastic bands (NEBs) ran towards the likeliest neighbouring minima. A saddle was sought at each hump, and any that converged was relaxed down both sides, until saddles, or NEBs with no hump, joined the two ends, or a few rounds had run. The lowest hops found are given, with each sort of end in turn. Rates are from harmonic transition-state theory with quantum modes and no thermal expansion, times Skodje and Truhlar's tunnelling factor for a parabolic barrier. A prefactor is one saddle's rate divided by exp(−barrier/kT), so it includes the zero-point energy, which the barrier leaves out. Every method's rate has r²SCAN's prefactor, in which any other mode within 15 cm⁻¹ of zero counts as 15. The modes are the whole cell's, at the lower cutoff. Structures and charges are r²SCAN's. In, Ga and Zn count as bonded to O within 2.65, 2.35 and 2.5 Å, and to H within 2.45, 2.2 and 2.25. A bond to O is broken or made if it passes that by 0.15 Å on both sides. Coordinates are in Å from the O, the vacant site, the H or the middle of two H.", "film's_making": "The film is modelled by 6 cubic, periodic and stoichiometric cells of 156 atoms, with no surface and no hydrogen of their own. A learned potential cooled each from a melt, at 10 K/ps from 1,900 to 700 K, at no pressure. 2 more of this film's cells were dropped for beginning to crystallise. r²SCAN relaxed the cells to zero pressure, though a cube keeps a shear stress of about 1 GPa, and aged them: it put a vacancy (neutral, and +2) or a proton at each O, or a hydride beside each metal atom, relaxed, undid that and relaxed again, and kept any form that was over 0.04 eV lower with no O–O or metal–metal bond. A wider search can still find lower ones. A sputtered or ALD film isn't made so, and its structure may differ.", "known_errors": "At 34 sites r²SCAN's search was repeated with twice the effort and another seed. Of their 50 lowest barriers, 37 stayed within 0.05 eV. The rest moved by a median of 24%, and three several-fold, mostly as the defect began in another form. At the full cutoff and with opposite finite differences, 12 hops' r²SCAN prefactors moved by 0.08 of a decade (root mean square; 20%), but the harmonic approximation itself wasn't tested. Converged again in cells eight times as large, in r²SCAN at the lower cutoff, 61 barriers moved by 0.10 eV (root mean square; 12% of their mean), and most where the defect rearranges the film widely. Nine more had saddles whose filled level lay over r²SCAN's conduction edge or within 0.3 eV of it, and at least four of those ionised. Even with their electrons kept at the defect, the nine fell by 25% on average (17% in HSE06 at those structures), and two by over 75%. At the same structures, 31 r²SCAN barriers differed in VASP by 0.05 eV (root mean square; 6%). Against the RPA at the same structures, 36 barriers of defects with H were on average 12% lower in r²SCAN, and 7 to 8% in HSE06 and DD-PBE0, while HISS's scattered by 12%. For 24 of bare vacancies, the root mean square difference was 5% in HSE06 and DD-PBE0, 10% in r²SCAN and 14% in HISS. ", "lab_check": "We found no measurement of single hops in a film, or of H⁻'s, so only H⁺'s long-range diffusion was tested. For H⁺ in crystalline In₂O₃, HSE06's diffusivity at 450 °C was 6 times the measured one, within our bar of 30 times, but its activation energy was 44% (0.21 eV) too high, which misses our bar of 25%. In amorphous InGaZnO₄, HSE06's diffusivity (a geometric mean of eight cells) was off from four measured ones by a factor of 12 (from the logarithms' root mean square), within the bar of 30, being about 12 times too low at 100 °C and 19 times too high at 400. Its activation energy was 54% (0.44 eV) over the slope through those four, which misses the bar of 25%, and the other methods' were 46 to 68% over. The search was widened after the first comparison, in which HSE06 had a factor of 14 and 61%. The four are from one study, by way of a later paper's figure, of films rich in H whose ratio we took to be 1:1:1, and don't lie on one line: deuterium's slope up to 200 °C is 0.89 eV, and H's from 300 °C is 1.29. In crystalline ZnO, where we set no bar as measured slopes disagree, HSE06's diffusivity at 300 °C was about 85 times two measured ones, which traps may lower. Models of films' anneals and transistors' drift that were built on like calculations have missed their tests against measurements.", "cell": {"atoms": "In12 Ga12 Zn48 O84", "side_Å": 12.52, "film's_density_g/cm³": 5.7}, "site": "cell 4, site 125, an O that was chosen at random, apart from its cell's others", "charges": [{"charge": "+1", "start": {"hydrogen_is": "a hydroxyl", "hydrogen": [{"nearest_O_Å": 1.004, "next_O_Å": 1.72, "between_those_O_Å": 2.71, "nearest_O's_metals": "Ga at 1.92 Å (4 O), Zn at 2.09 Å (4 O), Zn at 2.14 Å (4 O)", "Bader_charge_e": 0.63}]}, "search": "31 relaxations at neighbouring places, 33 NEBs and 47 saddles", "hops": [{"hop": "the proton moves to another O", "saddles_on_the_way": 2, "at_the_highest": "H turns on its O", "H_moves_Å": [3.19], "film's_change": {"furthest_move": "O by 0.44 Å"}, "saddle": {"its_unstable_mode_moves_most": "H", "hydrogen": [{"nearest_O_Å": 0.964, "next_O_Å": 2.33, "between_those_O_Å": 2.98, "nearest_O's_metals": "Ga at 1.85 Å (4 O), Zn at 1.98 Å (4 O)", "Bader_charge_e": 0.6}], "atoms_within_3.5_Å_of_the_moving_H_xyz": "H 0.00 0.00 0.00; O 0.91 0.31 0.07; O -1.32 -0.61 1.82; Zn -1.46 -1.90 0.41; Zn 0.88 2.24 0.48; Ga 2.32 -0.86 -0.16; O -2.18 1.45 -0.64; O -0.23 0.90 -2.92; O -0.10 -3.21 0.09; O -2.38 -1.70 -1.33; O 2.23 -1.80 -1.69; O -0.66 2.96 1.40", "imaginary_wavenumber_cm⁻¹": 412}, "end": {"hydrogen_is": "a hydroxyl", "hydrogen": [{"nearest_O_Å": 0.974, "next_O_Å": 2.2, "between_those_O_Å": 2.74, "nearest_O's_metals": "Ga at 1.92 Å (4 O), Zn at 2.04 Å (4 O), Zn at 2.38 Å (4 O)", "Bader_charge_e": 0.61}]}, "end_over_the_start_eV": {"r²SCAN": 0.18, "HSE06": 0.15, "DD-PBE0": 0.14, "HISS": 0.08, "HSE06, relaxed": 0.14}, "barrier_eV": {"r²SCAN": 0.62, "HSE06": 0.66, "DD-PBE0": 0.66, "HISS": 0.64, "HSE06, relaxed": 0.66}, "barrier's_range_across_methods": {"eV": 0.04, "percent_of_their_mean": 6}, "zero-point_change_eV": -0.02, "rates": {"100 °C": {"prefactor_THz": 25.0, "log10_of_the_rate_per_second": {"r²SCAN": 5.0, "HSE06": 4.5, "DD-PBE0": 4.5, "HISS": 4.7, "HSE06, relaxed": 4.5}, "range_in_decades": 0.5, "H's_rate_over_D's": 1.4}, "250 °C": {"prefactor_THz": 27.0, "log10_of_the_rate_per_second": {"r²SCAN": 7.4, "HSE06": 7.1, "DD-PBE0": 7.1, "HISS": 7.2, "HSE06, relaxed": 7.0}, "range_in_decades": 0.4, "H's_rate_over_D's": 1.3}, "400 °C": {"prefactor_THz": 29.0, "log10_of_the_rate_per_second": {"r²SCAN": 8.8, "HSE06": 8.5, "DD-PBE0": 8.5, "HISS": 8.6, "HSE06, relaxed": 8.5}, "range_in_decades": 0.3, "H's_rate_over_D's": 1.3}}}, {"hop": "the proton moves to another O", "saddles_on_the_way": 2, "H_moves_Å": [2.99], "film's_change": {"furthest_move": "Zn by 1.17 Å", "move_over_0.5_Å": "2 Zn", "bonds_broken": "2 Zn–O", "bonds_made": "2 Zn–O"}, "saddle": {"its_unstable_mode_moves_most": "H", "hydrogen": [{"nearest_O_Å": 1.192, "next_O_Å": 1.28, "between_those_O_Å": 2.46, "nearest_O's_metals": "Ga at 1.88 Å (4 O), Zn at 1.96 Å (4 O), Zn at 2.17 Å (4 O)", "Bader_charge_e": 0.62}], "atoms_within_3.5_Å_of_the_moving_H_xyz": "H 0.00 0.00 0.00; O -0.37 -1.02 0.50; O 0.55 1.06 -0.46; Zn -1.05 0.03 2.00; Zn 0.12 0.51 -2.32; Ga 1.11 -2.17 0.43; In 2.63 0.57 -0.59; O -1.56 -0.44 -2.32; O 2.73 -1.31 0.28; O 0.41 0.88 2.95; Zn 0.27 2.99 -0.90; Zn -2.11 -2.32 0.56; O 2.04 -0.18 -2.51; Zn -2.75 0.91 -1.61; O -3.40 0.20 0.06; O 0.97 -3.10 -1.09; O -2.07 1.65 2.23", "imaginary_wavenumber_cm⁻¹": 882}, "end": {"hydrogen_is": "a hydroxyl", "hydrogen": [{"nearest_O_Å": 0.969, "next_O_Å": 2.33, "between_those_O_Å": 2.75, "nearest_O's_metals": "Zn at 2.05 Å (5 O), Zn at 2.10 Å (4 O), In at 2.18 Å (5 O)", "Bader_charge_e": 0.59}]}, "end_over_the_start_eV": {"r²SCAN": 0.38, "HSE06": 0.43, "DD-PBE0": 0.44, "HISS": 0.49, "HSE06, relaxed": 0.44}, "barrier_eV": {"r²SCAN": 0.86, "HSE06": 0.91, "DD-PBE0": 0.93, "HISS": 1.06, "HSE06, relaxed": 0.92}, "barrier's_range_across_methods": {"eV": 0.19, "percent_of_their_mean": 21}, "zero-point_change_eV": -0.15, "rates": {"100 °C": {"prefactor_THz": 150.0, "log10_of_the_rate_per_second": {"r²SCAN": 2.5, "HSE06": 1.9, "DD-PBE0": 1.6, "HISS": -0.1, "HSE06, relaxed": 1.8}, "range_in_decades": 2.6, "H's_rate_over_D's": 4.5}, "250 °C": {"prefactor_THz": 40.0, "log10_of_the_rate_per_second": {"r²SCAN": 5.3, "HSE06": 4.8, "DD-PBE0": 4.6, "HISS": 3.4, "HSE06, relaxed": 4.8}, "range_in_decades": 1.9, "H's_rate_over_D's": 2.8}, "400 °C": {"prefactor_THz": 21.0, "log10_of_the_rate_per_second": {"r²SCAN": 6.9, "HSE06": 6.5, "DD-PBE0": 6.3, "HISS": 5.4, "HSE06, relaxed": 6.5}, "range_in_decades": 1.4, "H's_rate_over_D's": 2.2}}}, {"hop": "the proton moves to another O", "saddles_on_the_way": 1, "H_moves_Å": [1.88], "film's_change": {"furthest_move": "O by 0.28 Å", "bonds_broken": "1 Zn–O"}, "saddle": {"its_unstable_mode_moves_most": "H", "hydrogen": [{"nearest_O_Å": 1.189, "next_O_Å": 1.32, "between_those_O_Å": 2.5, "nearest_O's_metals": "Ga at 1.89 Å (4 O), Zn at 2.03 Å (4 O), Zn at 2.12 Å (4 O)", "Bader_charge_e": 0.62}], "atoms_within_3.5_Å_of_the_moving_H_xyz": "H 0.00 0.00 0.00; O 1.01 -0.50 0.37; O -1.15 0.62 -0.18; Zn -0.33 -2.11 0.67; Zn 1.56 1.36 0.99; O 0.43 0.24 -2.53; Zn -0.83 1.55 -1.90; Ga -1.53 2.08 1.07; O -0.73 -1.37 2.39; O 0.07 2.27 1.88; O -1.60 -2.34 -0.85; Ga 2.65 -1.45 0.31; In -2.92 -0.61 -0.94; O 2.57 2.03 -0.58; Zn 2.02 1.32 -2.37; Ga -2.33 -0.50 2.46", "imaginary_wavenumber_cm⁻¹": 1040}, "end": {"hydrogen_is": "a hydroxyl", "hydrogen": [{"nearest_O_Å": 0.977, "next_O_Å": 2.14, "between_those_O_Å": 3.11, "nearest_O's_metals": "Ga at 2.02 Å (4 O), Zn at 2.04 Å (4 O), In at 2.32 Å (6 O)", "Bader_charge_e": 0.6}]}, "end_over_the_start_eV": {"r²SCAN": 0.34, "HSE06": 0.34, "DD-PBE0": 0.33, "HISS": 0.28, "HSE06, relaxed": 0.34}, "barrier_eV": {"r²SCAN": 0.88, "HSE06": 0.93, "DD-PBE0": 0.93, "HISS": 0.93, "HSE06, relaxed": 0.93}, "barrier's_range_across_methods": {"eV": 0.05, "percent_of_their_mean": 6}, "zero-point_change_eV": -0.13, "rates": {"100 °C": {"prefactor_THz": 660.0, "log10_of_the_rate_per_second": {"r²SCAN": 2.9, "HSE06": 2.3, "DD-PBE0": 2.3, "HISS": 2.3, "HSE06, relaxed": 2.2}, "range_in_decades": 0.7, "H's_rate_over_D's": 5.6}, "250 °C": {"prefactor_THz": 170.0, "log10_of_the_rate_per_second": {"r²SCAN": 5.7, "HSE06": 5.3, "DD-PBE0": 5.3, "HISS": 5.3, "HSE06, relaxed": 5.2}, "range_in_decades": 0.5, "H's_rate_over_D's": 3.1}, "400 °C": {"prefactor_THz": 89.0, "log10_of_the_rate_per_second": {"r²SCAN": 7.4, "HSE06": 7.0, "DD-PBE0": 7.0, "HISS": 7.0, "HSE06, relaxed": 7.0}, "range_in_decades": 0.4, "H's_rate_over_D's": 2.4}}}], "notes": ["It also shifts to and from a neighbouring place, over less than 0.2 eV and with too low a barrier back to count as a hop."]}, {"charge": "−1", "start": {"hydrogen_is": "H on metal", "hydrogen": [{"nearest_O_Å": 2.49, "its_metals": "Zn at 1.64 Å (3 O), Zn at 1.78 Å (4 O)", "Bader_charge_e": -0.43}]}, "search": "22 relaxations at neighbouring places, 16 NEBs and 19 saddles", "ionising": "It can give electrons to the conduction band, as it becomes a hydroxyl. In r²SCAN the lowest such way found has its top 0.91 eV over the start. That is only an upper bound, and has no rate, since the band lies well over its true edge at this k-point.", "hops": [{"hop": "H moves among the metals", "saddles_on_the_way": 1, "H_moves_Å": [1.72], "film's_change": {"furthest_move": "O by 1.12 Å", "move_over_0.5_Å": "4 O", "bonds_broken": "1 In–O and 1 Zn–O", "bonds_made": "2 Zn–O"}, "saddle": {"its_unstable_mode_moves_most": "H", "hydrogen": [{"nearest_O_Å": 2.522, "its_metals": "Zn at 1.58 Å (3 O)", "Bader_charge_e": -0.42}], "atoms_within_3.5_Å_of_the_moving_H_xyz": "H 0.00 0.00 0.00; Zn 0.73 -0.67 -1.23; O 1.65 0.79 1.74; In -1.67 1.29 1.42; O -2.48 0.52 -0.38; Zn -0.05 -2.09 1.80; O -1.17 -2.55 0.28; In 1.59 2.32 0.32; O -0.56 2.75 0.49; O 1.45 0.76 -2.43; O 2.55 -1.39 -0.55; Zn -2.62 -1.39 -0.27; O -1.76 -0.56 2.35; O -0.13 -2.10 -2.38; Zn -2.29 1.12 -2.21", "imaginary_wavenumber_cm⁻¹": 86}, "end": {"hydrogen_is": "H on metal", "hydrogen": [{"nearest_O_Å": 2.494, "its_metals": "Zn at 1.65 Å (4 O), In at 1.96 Å (5 O)", "Bader_charge_e": -0.45}]}, "end_over_the_start_eV": {"r²SCAN": 0.02, "HSE06": -0.04, "DD-PBE0": -0.05, "HISS": -0.13, "HSE06, relaxed": -0.04}, "barrier_eV": {"r²SCAN": 0.25, "HSE06": 0.22, "DD-PBE0": 0.21, "HISS": 0.13, "HSE06, relaxed": 0.22}, "barrier's_range_across_methods": {"eV": 0.12, "percent_of_their_mean": 57}, "zero-point_change_eV": 0.0, "rates": {"100 °C": {"prefactor_THz": 7.8, "log10_of_the_rate_per_second": {"r²SCAN": 9.5, "HSE06": 9.9, "DD-PBE0": 10.1, "HISS": 11.1, "HSE06, relaxed": 9.9}, "range_in_decades": 1.6, "H's_rate_over_D's": 1.1}, "250 °C": {"prefactor_THz": 8.3, "log10_of_the_rate_per_second": {"r²SCAN": 10.5, "HSE06": 10.8, "DD-PBE0": 10.9, "HISS": 11.6, "HSE06, relaxed": 10.8}, "range_in_decades": 1.1, "H's_rate_over_D's": 1.1}, "400 °C": {"prefactor_THz": 8.6, "log10_of_the_rate_per_second": {"r²SCAN": 11.0, "HSE06": 11.3, "DD-PBE0": 11.4, "HISS": 11.9, "HSE06, relaxed": 11.3}, "range_in_decades": 0.9, "H's_rate_over_D's": 1.1}}}, {"hop": "H moves among the metals", "saddles_on_the_way": 1, "H_moves_Å": [2.63], "film's_change": {"furthest_move": "O by 1.10 Å", "move_over_0.5_Å": "3 O", "bonds_made": "1 Zn–O"}, "saddle": {"its_unstable_mode_moves_most": "H", "hydrogen": [{"nearest_O_Å": 2.254, "its_metals": "Zn at 1.58 Å (4 O)", "Bader_charge_e": -0.41}], "atoms_within_3.5_Å_of_the_moving_H_xyz": "H 0.00 0.00 0.00; Zn 1.05 -1.08 -0.49; O -2.19 0.21 0.48; Zn -1.72 0.77 -1.34; O 1.90 0.77 -1.27; O -0.34 -2.54 0.80; O -0.16 2.41 1.20; Zn -2.08 -1.69 0.43; In -1.27 0.99 2.20; In 1.94 1.84 0.85; O 1.95 0.33 2.34; O 0.36 -2.49 -1.81; O -0.77 2.41 -2.03; O 2.88 -1.74 0.13; O -1.25 -0.87 3.12", "imaginary_wavenumber_cm⁻¹": 254}, "end": {"hydrogen_is": "H on metal", "hydrogen": [{"nearest_O_Å": 2.421, "its_metals": "Zn at 1.65 Å (4 O), Zn at 1.71 Å (4 O)", "Bader_charge_e": -0.43}]}, "end_over_the_start_eV": {"r²SCAN": 0.22, "HSE06": 0.28, "DD-PBE0": 0.28, "HISS": 0.34, "HSE06, relaxed": 0.28}, "barrier_eV": {"r²SCAN": 0.4, "HSE06": 0.42, "DD-PBE0": 0.43, "HISS": 0.44, "HSE06, relaxed": 0.43}, "barrier's_range_across_methods": {"eV": 0.04, "percent_of_their_mean": 9}, "zero-point_change_eV": -0.04, "rates": {"100 °C": {"prefactor_THz": 270.0, "log10_of_the_rate_per_second": {"r²SCAN": 9.0, "HSE06": 8.7, "DD-PBE0": 8.7, "HISS": 8.5, "HSE06, relaxed": 8.7}, "range_in_decades": 0.5, "H's_rate_over_D's": 1.3}, "250 °C": {"prefactor_THz": 260.0, "log10_of_the_rate_per_second": {"r²SCAN": 10.5, "HSE06": 10.3, "DD-PBE0": 10.3, "HISS": 10.2, "HSE06, relaxed": 10.3}, "range_in_decades": 0.3, "H's_rate_over_D's": 1.3}, "400 °C": {"prefactor_THz": 260.0, "log10_of_the_rate_per_second": {"r²SCAN": 11.4, "HSE06": 11.2, "DD-PBE0": 11.2, "HISS": 11.1, "HSE06, relaxed": 11.2}, "range_in_decades": 0.3, "H's_rate_over_D's": 1.3}}}]}], "note_on_the_runs": "A run of rough relaxations has up to four, with the time of all and the steps of the longest.", "run_times": ["rough r²SCAN relaxations of a search, in our DFT code, 15 runs (157 atoms): 96 to 322 s each on 8 vCPUs (AMD EPYC).", "rough r²SCAN bands, with their saddles and descents, in our DFT code, 49 runs (157 atoms): 132 to 2,016 s each on 8 vCPUs (AMD EPYC).", "r²SCAN saddle search and single point, in our DFT code, 6 runs (157 atoms): 228 to 434 s each on 8 vCPUs (AMD EPYC).", "single points in HSE06, DD-PBE0, HISS, with the search for lower states, in our DFT code, 10 runs (157 atoms): 42 to 55 s each on one H200.", "HSE06 saddle search and single point, in our DFT code, 5 runs (157 atoms): 22 to 32 s each on one H200.", "r²SCAN relaxation and single point, in our DFT code, 5 runs (157 atoms): 215 to 275 s each on 8 vCPUs (AMD EPYC).", "HSE06 relaxation and single point, in our DFT code, 5 runs (157 atoms): 20 to 42 s each on one H200.", "the whole cell's rough r²SCAN force constants, by finite differences, in our DFT code, 7 runs (157 atoms): 141 to 198 s each on one H200."]}